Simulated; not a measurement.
{"formula": "CsMgH3", "space_group": "R-3m", "property": "point defect", "of": {"defect": "Zn on Mg's site", "site": ["Mg", "3b", 0, 0, 0.5]}, "method": {"name": "HSE06 supercell at one k-point, with the atoms held where r²SCAN left them after a search in PBEsol, and corrected for its size", "program": "VASP 6.6.1, with our DFT code for the band gap and the permittivities, and pydefect 0.10.1 for the correction"}, "notes": ["An electron that might trap itself beside it wasn't sought. This Zn has no valence electron left to give once the defect's charge is 0, so at +2 the further holes are on the host's atoms. Only the nearest neighbours are listed, so longer bonds may be left out.", "The remaining notes are on the crystal's structure and ground state.", "The measured crystal that matches it was made under high pressure, and may be only metastable at normal pressure.", "The gap in r²SCAN is typically 20 to 30% too narrow, by our tests."], "caution": "Some of these results are doubtful; see the notes after them.", "structure": {"cell": {"a": 6.232, "c": 22.249}, "sites": [["Cs", "3a", 0, 0, 0], ["Cs", "6c", 0, 0, 0.2132], ["Mg", "3b", 0, 0, 0.5], ["Mg", "6c", 0, 0, 0.3791], ["H", "9e", 0.5, 0, 0], ["H", "18h", 0.1362, 0.8638, 0.5591]], "relaxed_in": "r²SCAN", "starting_structure": "a measured one, of the deuterated compound, from the Crystallography Open Database"}, "values": {"host_band_gap_eV": 3.67, "stable_charges": [2, 0], "transition_levels": [{"charges": "+2/0", "above_valence_band_eV": 1.79, "below_conduction_band_eV": 1.89}]}, "ground_state": {"method": "r²SCAN", "program": "our DFT code", "energy_above_hull_meV_per_atom": 0, "magnetic_order": "none"}, "notes_on_the_results": {"notes": ["Charges from +2 to −2 were calculated, in a supercell of 60 atoms whose images lie 10.3 Å apart. There, at one mean-value k-point, away from Γ, VASP relaxed 19 defect structures with PBEsol, and then, with r²SCAN, the best at each charge that the defect held. A relaxation stops, often at its first step in the second functional, once it is predicted to gain under 4 meV more in the first or 8 meV in the second, and that gain is counted. One that runs out of steps may have up to 50 meV left. The size correction (after Kumagai and Oba) uses a static permittivity of 7.9. Of two sites it is on the one that is lowest at a charge of 0, by 0.30 eV in PBEsol. Its other charges were started only there, and on another site its levels may differ.", "VASP then ran HSE06 on four of the defect's structures and on the perfect cell, with the atoms held. Those are the states that were stable in r²SCAN or might become so, and the hybrid hasn't tested any other charge. The valence-band top is the perfect cell's highest level, moved by r²SCAN's step from its k-point to the true top, and the gap of 3.7 eV is HSE06's by our DFT code.", "As the Fermi level rises through the gap, the defect's charge goes from +2 to 0. (+2/0) lies 1.79 eV above the valence-band top and 1.89 eV below the conduction-band bottom. It takes more than one electron at once (negative U), and there the charge +1 lies 0.78 eV higher. No negative state was found to be stable in the gap.", "Counting from the valence-band top, the study from r²SCAN's energies, in the same gap, has (+2/0) at 1.76 eV.", "At a charge of 0, it has 6 H at 1.85 to 1.87 Å, where Mg had 6 H at 1.97 Å. At a charge of +2, it has 4 H at 1.58 to 1.67 Å, where Mg had 6 H at 1.97 Å (of which 2 H are now 2.88 to 3.39 Å away), and lies 0.3 Å off the site, and one H atom has moved 3.3 Å off its site, and two H have formed a bond of 0.74 Å.", "HSE06 often makes so wide a gap too narrow, by a few tenths of an eV or, in the widest, by over 2 eV, so levels may lie further from one edge or both than is given, and one just inside the true gap may be missed.", "Another form of this crystal is 3 meV per atom lower, so this one may be unstable to a distortion that this supercell can't hold."], "on_the_method": {"known_error": "This sort of defect wasn't checked systematically, but donors' levels deeper than 0.1 eV were 0.3 eV from measured ones on average, and anion vacancies' 0.5 eV."}}, "run_times": {"this_property": ["Our DFT code, r²SCAN single point (15 atoms, 49 k-points): 6 s on 4 vCPUs (Intel Xeon).", "Our DFT code, HSE06 single point with band energies (15 atoms, 25 k-points, bands at 2 k-points): 21 s on 16 vCPUs (AMD EPYC).", "Our DFT code, r²SCAN single point with band energies (15 atoms, 108 k-points, bands at 4 k-points): 10 s on 4 vCPUs (Intel Xeon).", "Our DFT code, r²SCAN DFPT Γ-point phonons, permittivity and Born charges with their ground state (15 atoms, 49 k-points, further k-points of its own for the field's response): 17 s on 16 vCPUs (AMD EPYC).", "pydefect, finite-size charge corrections, 32 runs: 2 to 5 s each on 4 vCPUs, summing to 88 s.", "Its runs, timed or not, include those on the perfect crystal, and the semilocal search for the defect's structures."]}}